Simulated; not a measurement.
{"formula": "LaIrAuSn2", "space_group": "P2_1/m", "property": "plasma frequency and Fermi velocity", "method": {"name": "r²SCAN", "program": "The DFT code and BoltzTraP2 26.3.1", "known_error": "In our tests on 28 metals, its plasma frequencies missed the measured ones by 13% in the median and were mostly too high, most of all in the magnets Fe and FeSn, at 1.7 and 2.6 times the measured."}, "notes": ["BoltzTraP2 interpolated the bands from 1786 irreducible k-points. The sums over the Fermi surface are at 300 K, without spin–orbit coupling. The plasma frequency is Drude's, unscreened. All electrons are taken to have one mean free path λ, which isn't calculated. Correlations that make electrons heavier are left out."], "structure": {"cell": {"a": 4.653, "b": 4.624, "c": 10.762, "beta": 90.7}, "sites": [["La", "2e", 0.2342, 0.25, 0.2536], ["Ir", "2e", 0.2506, 0.25, 0.6216], ["Au", "2e", 0.7824, 0.25, -0.0007], ["Sn", "2e", 0.2803, 0.25, 0.8597], ["Sn", "2e", 0.7476, 0.25, 0.5009]], "relaxed_in": "r²SCAN", "starting_structure": "a calculated one from the Open Quantum Materials Database"}, "values": {"plasma_frequency_eV": 4.5, "rms_fermi_velocity_1e5_m_per_s": 6.0, "resistivity_times_mean_free_path_1e-16_ohm_m2": 15.3, "lowest_plasma_frequency_eV": 3.11, "highest_plasma_frequency_eV": 5.06, "resistivity_times_mean_free_path_along_best_axis_1e-16_ohm_m2": 12.5, "resistivity_times_mean_free_path_along_worst_axis_1e-16_ohm_m2": 27.5}, "ground_state": {"method": "r²SCAN", "program": "dft", "energy_above_hull_meV_per_atom": 0, "magnetic_order": "none"}, "notes_on_the_results": {"notes": ["The plasma frequency is 5.06 eV along b, 5.05 at 2° from a and 3.11 at 2° from the normal to the ab plane, with a root mean square of 4.50. On their own k-mesh, these sums have 0.50 states per eV and atom at the Fermi level.", "The resistivity times λ is 12.5 × 10⁻¹⁶ Ω m² along a, 12.6 along b and 27.5 normal to the ab plane, with a harmonic mean of 15.3."]}, "run_times": {"this_property": ["r²SCAN single point with band energies, 8 runs (10 atoms, 196 k-points): from 13 s (bands at 241 k-points) to 32 s (bands at 320 k-points) on 16 vCPUs (AMD EPYC), summing to 3.1 min.", "BoltzTraP2, band interpolation and Boltzmann transport, 4 runs (10 atoms, 7 bands): from 4 s (88 irreducible k-points) to 14 s (1,786 irreducible k-points) on 4 vCPUs (AMD EPYC), summing to 27 s.", "Together these used 52 vCPU-minutes."]}}